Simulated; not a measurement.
{"formula": "Ni3Sn4", "space_group": "C2/m", "property": "dilute substitutional solute", "of": {"solute": "Ta"}, "method": {"name": "r²SCAN supercell, relaxed in a fixed cell and corrected for its strain", "program": "dft", "known_error": "In pure non-magnetic metals, plain r²SCAN missed 22 measured heats of solution by 0.13 eV on average and up to 0.5, 32 changes of volume by 0.6 Å³ and up to 3.8, with transition metals' the worst, and 18 bindings with a vacancy by 0.07 eV and up to 0.2, and all three heats at saturation were 0.3 to 0.7 eV too high; no compound was checked."}, "notes": ["One atom of Ta took the place of one of Sn or Ni in a supercell of 56 atoms that repeats every 9.6 Å, and the atoms were relaxed in the fixed cell. Each of four unlike sites was calculated.", "No site between the atoms was calculated. Each relaxation kept its starting symmetry, so a lower form with less would have been missed. Zero-point motion and the entropy of vibrations are left out.", "An element's sites are numbered in the order in which the structure lists them.", "The values leave out spin–orbit coupling.", "The remaining notes are on the crystal's structure and ground state.", "r²SCAN puts grey tin, the reference for Sn, about 0.1 eV per atom too far below white tin, the metal (against the real difference in Mehl et al., arXiv:2010.07168). So a metal's formation energy can be about 0.1 eV too high for each Sn atom, as our fit to measured intermetallics also finds, with a wide scatter. That changes its energy above the hull only where elemental Sn is a competing phase."], "values": {"replaces": "Sn", "site": ["Sn", "4i", 0.4274, 0, 0.6864], "heat_of_solution_from_its_element_eV": 0.82, "chemical_potential_of_the_replaced_atom_for_that_heat_from_its_element_eV": 0.0, "heat_of_solution_at_saturation_eV": 1.14, "change_of_volume_Å3_per_solute_atom": -4.8}, "structure": {"cell": {"a": 12.181, "b": 4.06, "c": 5.2, "beta": 105.09}, "sites": [["Ni", "2a", 0, 0, 0], ["Ni", "4i", 0.2154, 0, 0.3362], ["Sn", "4i", 0.1722, 0, 0.8126], ["Sn", "4i", 0.4274, 0, 0.6864]], "relaxed_in": "r²SCAN", "starting_structure": "a measured one from the Crystallography Open Database"}, "ground_state": {"method": "r²SCAN", "program": "dft", "energy_above_hull_meV_per_atom": 7, "magnetic_order": "none"}, "notes_on_the_results": {"notes": ["Its heat of solution on Sn2 is 0.82 eV, counted from bcc Ta (space group Im-3m). That is for the growth of the host that favours the solute most, with a chemical potential, counted from the element at 0 K, of 0.00 eV for Sn, in equilibrium with solid NiSn. It would be 0.91 eV on Sn1, 1.18 eV on Ni2 and 1.98 eV on Ni1, in the growth that favours each. At saturation the heat on Sn2 is 1.14 eV, with chemical potentials, counted from the elements at 0 K, of −0.32 eV for Ta and 0.00 eV for Sn, in equilibrium with solid NiSn and solid Ta₄Ni₅Sn₅ from OQMD. That heat depends on how stable solid Ta₄Ni₅Sn₅ really is, for which only a predicted structure was used. The higher that is, the less dissolves.", "Relaxing moves the nearest atoms: 5 Ni by 0.06 Å inwards on average; 1 Sn by 0.10 Å inwards. By the cell's stress and the host's bulk modulus, each atom of Ta would shrink the crystal by 4.8 Å³, or 27% of a mean atom's volume. The Ta has next to no moment."]}, "run_times": {"this_property": ["Choice of a supercell: 3 s on 16 vCPUs (AMD EPYC).", "r²SCAN single point, 11 runs: from 24 s (7 atoms, 1,440 k-points) to 4.9 min (56 atoms, 180 k-points) on 16 vCPUs (AMD EPYC), summing to 24 min.", "r²SCAN relaxation in a fixed cell, 8 runs (56 atoms, 18 k-points): from 39 s (4 steps) to 99 s (7 steps) on 16 vCPUs (AMD EPYC), summing to 8.4 min.", "Together these used 8.5 vCPU-hours.", "Its runs, timed or not, include those on the perfect crystal, but not any shared ones behind its elements' energies and its competing phases."]}}